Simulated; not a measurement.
{"formula": "Rh2AuBi2", "space_group": "P4/mbm", "property": "Bader charges", "method": {"name": "r²SCAN, with Bader's analysis of the density", "program": "our DFT code", "known_error": "In our tests on over 100 crystals, our DFT code's and VASP's mean charges of an element differed by 0.01 e in the median, and by about 0.3 e at most, in perchlorates, where our DFT code's match a calculation with all the electrons."}, "notes": ["A Bader charge is not an oxidation state: in a salt it's usually smaller, and in an alloy it also counts how the atoms share the space.", "Our own script averages the atoms' charges, and gives any maximum of the density on a bond between two like atoms of a non-metal or metalloid to those atoms.", "Electrons between the atoms, as in an electride, count as an atom's unless the density has a maximum there.", "The values leave out spin–orbit coupling."], "structure": {"cell": {"a": 7.391, "c": 3.627}, "sites": [["Rh", "4g", 0.1401, 0.6401, 0], ["Au", "2a", 0, 0, 0], ["Bi", "4h", 0.3403, 0.8403, 0.5]], "relaxed_in": "r²SCAN", "starting_structure": "a calculated one from the Alexandria database"}, "values": {"mean_charges_e": {"Rh": -0.37, "Au": -0.37, "Bi": 0.56}, "mean_basin_volumes_Å3": {"Rh": 17.4, "Au": 22.3, "Bi": 21.0}}, "ground_state": {"method": "r²SCAN", "program": "our DFT code", "energy_above_hull_meV_per_atom": 157, "magnetic_order": "none"}, "run_times": {"this_property": ["Our DFT code, r²SCAN single point with Bader charges (10 atoms, 448 k-points): 51 s on 4 vCPUs (Intel Xeon)."]}}